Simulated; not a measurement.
{"series": "Ni(CO)* → Ni* + CO* on NiSi₂(111)", "what_changes": "the layer that covers the face", "about": "These values are gathered from the members' own records, and the series may have further members that aren't given here. A pair of members is compared in the methods that have both. The methods disagree on it if two put it in opposite orders, each by more than any stated margin, and it's otherwise too close to tell if one is within that margin. Signs are counted likewise. A percentage is null where the mean size is within the margin. Agreement between methods doesn't show that they're right.", "quantities": [{"quantity": "the top above the reactants, in eV", "methods_and_checks": ["Plane-wave PAW DFT. rev-vdW-DF2 made the structures and vibrations, from starts that learned potentials proposed, and r²SCAN+rVV10, optB88-vdW and RPBE are single points on those structures. optB88-vdW is close kin to rev-vdW-DF2, so their agreement shows little. RPBE has no dispersion, so it binds large fragments too weakly, to the slab and to each other. A star marks what is adsorbed. Energies are electronic, with no zero-point energy unless they say so. PET-MAD ran with D3 dispersion. A covered cell keeps its whole layer, and no barrier to getting through that is counted. Against 15 barriers of small molecules on Ru, Rh, Ir and NiAl, derived from measurements (three are those of functionals that match molecular beams, one of them RPBE), the mean absolute error was 0.41 eV (46% of the mean size) in rev-vdW-DF2, 0.50 (55%) in r²SCAN+rVV10, 0.35 (39%) in optB88-vdW and 0.16 (18%) in RPBE. On average rev-vdW-DF2 put the 7 from the gas 0.56 eV (77%) too low, the 5 splittings on the surface 0.29 eV (31%) too low and the 3 recombinations 0.28 eV (22%) too high. In rev-vdW-DF2, 29 differences between them of over 0.2 eV (0.87 on average) were 58% off, and 86% had the right sign. So rev-vdW-DF2 missed our pass mark (0.2 eV and 25%, with differences under 50% off and 85% right in sign). RPBE met it. Trends between faces are barely tested. No measured case had a halogen, a precursor or a large ligand, or was on Mo or a silicide. That check is of clean faces. Among spectators only two values were checked, water's binding among O on Ru and CO's barrier to burning among O on Rh (with 0.44 of a layer, against the measured 0.5), and the mean absolute error was 0.18 eV (20% of the mean size) in rev-vdW-DF2, 0.33 (37%) in r²SCAN+rVV10, 0.18 (21%) in optB88-vdW and 0.27 (30%) in RPBE. These are too few for a pass."], "members": [{"member": "none", "note": "In DFT a rough band between a minimum of the reactants and one of the products showed no saddle above both, so the top is the highest minimum on it.", "rev-vdW-DF2": 1.35, "r²SCAN+rVV10": 1.49, "optB88-vdW": 1.3, "RPBE": 1.38}, {"member": "Si*, 12 in the cell, or 10.4 a nm²", "note": "Its own record lists doubts.", "rev-vdW-DF2": 1.37, "r²SCAN+rVV10": 1.45, "optB88-vdW": 1.34, "RPBE": 1.44}, {"member": "Ni*, 18 in the cell, or 15.6 a nm²", "rev-vdW-DF2": 0.9, "r²SCAN+rVV10": 0.83, "optB88-vdW": 0.94, "RPBE": 1.18}], "agreement": {"margin": 0.05, "all methods but RPBE": {"on_each_member's_sign": {"agree": 3, "disagree": 0}, "on_each_pair's_order": {"agree": 2, "disagree": 0, "too_close_to_tell": 1}}, "all methods": {"on_each_member's_sign": {"agree": 3, "disagree": 0}, "on_each_pair's_order": {"agree": 2, "disagree": 0, "too_close_to_tell": 1}}, "r²SCAN+rVV10 against rev-vdW-DF2": {"on_each_member's_sign": {"agree": 3, "disagree": 0}, "on_each_pair's_order": {"agree": 2, "disagree": 0, "too_close_to_tell": 1}, "mean_difference": 0.05, "mean_absolute_difference_as_percent_of_the_mean_size": 8.0, "mean_absolute_difference_in_changes_between_members_as_percent_of_their_mean_size": 44.7}, "optB88-vdW against rev-vdW-DF2": {"on_each_member's_sign": {"agree": 3, "disagree": 0}, "on_each_pair's_order": {"agree": 2, "disagree": 0, "too_close_to_tell": 1}, "mean_difference": -0.0133, "mean_absolute_difference_as_percent_of_the_mean_size": 3.3, "mean_absolute_difference_in_changes_between_members_as_percent_of_their_mean_size": 19.1}, "RPBE against rev-vdW-DF2": {"on_each_member's_sign": {"agree": 3, "disagree": 0}, "on_each_pair's_order": {"agree": 2, "disagree": 0, "too_close_to_tell": 1}, "mean_difference": 0.127, "mean_absolute_difference_as_percent_of_the_mean_size": 10.5, "mean_absolute_difference_in_changes_between_members_as_percent_of_their_mean_size": 53.2}}}]}